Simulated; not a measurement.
{"formula": "Pt3ZnSi5", "space_group": "C2/c", "property": "optical response and colour of a metal", "method": {"name": "r²SCAN", "program": "dft", "known_error": "In our tests on 21 metals, its reflectance near 633 nm missed the measured one by 4 percentage points in the median, but by 19 to 28 in copper, TiN and AuAl₂, and in an earlier test by 38 in VN."}, "notes": ["The spectrum is that of independent particles, without local fields or spin–orbit coupling. The free electrons' damping isn't calculated, but taken as 0.1 eV. The transitions between bands are smeared by 0.1 eV, and their lifetimes, which would smooth peaks and dips, are left out.", "A reflectance is a flat surface's at normal incidence, and the colour is that of its mirror reflection in daylight. They and ε are means over polarisations. The film is free-standing and has that mean ε, and the sunlight is AM1.5G. The sphere is far smaller than the wavelength, and a value for a range is a mean over photon energy. The dip is the lowest clear local minimum from 390 to 750 nm, and its place is only rough.", "The lowest plasmon is taken as the first energy at which ε₁ rises through zero with an ε₂ under 2, or under 5 if that zero is sharp. The strongest peak of energy loss can lie far higher. Over 8 eV ε₁ often grazes zero, so the plasmon can be many eV wide, and another zero could have counted. Its energy hasn't been tested against measurement."], "structure": {"cell": {"a": 12.996, "b": 5.771, "c": 8.075, "beta": 108.58}, "sites": [["Pt", "4a", 0, 0, 0], ["Pt", "8f", 0.1737, 0.4852, 0.3376], ["Zn", "4e", 0, 0.7296, 0.25], ["Si", "4e", 0, 0.2495, 0.25], ["Si", "8f", 0.1623, 0.2525, 0.5876], ["Si", "8f", 0.1651, 0.2459, 0.0775]], "relaxed_in": "r²SCAN", "starting_structure": "a calculated one from the Alexandria database"}, "values": {"unscreened_plasma_energy_of_free_electrons_eV": 5.11, "least_unscreened_plasma_energy_over_polarisations_eV": 4.76, "polarisation_of_plasmon_and_onset": "in the direction in which the crystal conducts best", "lowest_plasmon_eV": 19.95, "interband_onset_eV": null, "reflectance_percent": {"450 nm": 35, "550 nm": 41, "633 nm": 51, "650 nm": 53}, "permittivity_at_633_nm": {"ε1": -3.5, "ε2": 10}, "dip_in_reflectance": {"wavelength_nm": 430, "reflectance_percent": 34}, "interband_ε2": {"0.5 eV": 76, "0.75 eV": 36, "1 eV": 21, "1.25 eV": 15, "1.5 eV": 12, "2 eV": 9.5, "3 eV": 8.8, "5 eV": 9.8}, "plasmonic_quality_−ε1/ε2_at_633_nm": 0.35, "colour_CIELAB": {"L*": 71, "a*": 5, "b*": 9, "C*": 10}, "sunlight_absorbed_by_an_opaque_piece_percent": 40, "daylight_through_a_10_nm_film_percent": 43, "width_of_hyperbolic_range_eV": 0.0, "absorption_of_a_small_sphere_in_water_um2_per_um3": {"400 to 700 nm": 22, "700 to 1350 nm": 7.1}, "mean_interband_ε2_from_800_to_2500_nm": 27}, "ground_state": {"method": "r²SCAN", "program": "dft", "energy_above_hull_meV_per_atom": 0, "magnetic_order": "none"}, "notes_on_the_results": {"notes": ["The free electrons' plasma energy is 5.11 eV (5.3 at 9° from c, 5.3 nearly perpendicular to the bc plane and 4.8 along b). The plasmon is given for light polarised in the direction in which the crystal conducts best. That polarisation's ε₁ first rises through zero at 2.34 eV, but with an ε₂ of 8.4 that is too damped to count as a plasmon. The lowest zero that is sharp, or has little loss, is the plasmon at 19.95 eV.", "Up to 8 eV, the mean ε₂ of the transitions between bands has a local peak of 11 at 4.3 eV. For light polarised in the direction in which the crystal conducts best, the ε₂ of the transitions between bands is already over 1 at 0.3 eV, the lowest energy that is looked at, so no onset is given. A clear window, in which it stays under 1 just above the plasmon, is looked for only where the plasmon lies under 5 eV.", "At 633 nm, depending on the polarisation, the reflectance runs from 49 to 52%, a contrast of 3 points.", "The absorption of a small sphere of it in water has no strong, clear peak between 0.5 and 5 eV, but rises to 46 μm² per μm³ by 5 eV. The sphere's plasmon needs ε₁ near −3.5 and a small ε₂.", "From 6.82 eV to 6.96 eV, ε₁ is negative for one polarisation and positive for another, and that is the widest of several such stretches. But to count as hyperbolic it has to be larger in size than ε₂ in both, and no such range is 0.05 eV wide. Within that stretch it comes nearest at 6.87 eV, where ε is −0.20 + 9.0i along b and 0.17 + 8.6i at 32° from c."]}, "run_times": {"this_property": ["r²SCAN single point with independent-particle optics (18 atoms, 240 k-points, 204 bands, k·p interpolation between the k-points): 90 s on 16 vCPUs (AMD EPYC)."]}}